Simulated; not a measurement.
{"material": "amorphous As₂₈Ge₂₀Se₂₈Te₂₄", "family": "selector and phase-change alloys", "design": {"base": "Se", "second": "Te", "second_percent": 24, "third": "Ge", "third_percent": 20, "fourth": "As", "fourth_percent": 28}, "nominal_atomic_percent": {"As": 28.0, "Ge": 20.0, "Se": 28.0, "Te": 24.0}, "method": "One cell of this glass, which learned potentials quenched from the melt and DFT then relaxed. One cell's values scatter about the glass's. The melts were cooled under a load, which was chosen to bring six trial glasses near their measured densities. So fast a quench leaves more disorder than a real glass has, and the composition may really crystallise or unmix. The cells were relaxed in r²SCAN+rVV10 at one k-point, without spin, first by VASP and then more tightly by our DFT code, which moved this cell's atoms by up to 0.42 Å. The density, the neighbours, the spectrum and HSE06's levels are our DFT code's, of the cells as it left them. The moduli, the formation energy and any dielectric constant are VASP's, of the cells as VASP had left them. A cell counts as relaxed if no force is over 0.15 eV/Å. A learned potential proposes how the ions follow a strain or a field, and directions in which it slides are pinned. That can leave one cell's modulus a fifth too high. The moduli are Voigt's averages, an upper bound. Neighbours are counted within 0.4 Å of the sum of their covalent radii but not across four-membered rings, and their means are over the atoms. The mean bond length averages each kind of bond's median. The formation energy is from the elements' crystals and molecules, whose runs had their own cutoff and k-meshes, with no correction. The electrons' responses are plain r²SCAN's. The spectrum is our DFT code's, of independent electrons on a 2×2×2 mesh, with the empty bands raised by HSE06's shift. Tauc's line is fitted where α is 100,000 to 400,000 per cm. The index is at 1550 nm, from that spectrum alone. The index leaves out the defects' absorption, below the Tauc gap or under 0.25 eV in r²SCAN. From that cut up to the foot of the range of Tauc's fit, or to 0.2 eV above the cut if that is higher, ε₂ is capped by a curve of Tauc's form, (1 − cut/E)², which is scaled to meet the spectrum there, so that ε₂ falls to zero with no step. That shape is a choice. The cut, and the share of ε₂ that the cap keeps, are the whole glass's. A nearly gapless cell's index can be a fifth from the others'. In plain r²SCAN this cell's gap is 0.84 eV at Γ, but 0.60 eV on the spectrum's mesh, so a gap at Γ overstates its band gap.", "check_against_measurements": {"summary": "Against measurements on chalcogenide films and glasses, this method's mean error, and its root-mean-square error in a change, were: density 3% low and 4% (32 cases, and 1 with no value); Young's modulus 14% low and 20% (32 cases); index 7% high and 11% (18 cases); dielectric constant κ 4% high and 24% (8 cases, and 2 with no value); Tauc gap 22% low and 29% (27 cases). Over amorphous materials of all sorts, they were 1% high and 2% for 50 bond lengths, and 1% high and 13% for 53 coordination numbers. Between like materials the Tauc gap did no better than predicting no change. There were too few cases to judge dielectric constant κ. No formation energy or thermal conductivity was compared. The check didn't have the cap on the spectrum, or our DFT code's relaxation, spectra and levels, so the errors with those are untested.", "properties": {"density": {"bar": "met", "least_change_taken_as_resolved": "10%"}, "Young's modulus": {"bar": "missed, with an error in a change of 20%, against a bar of 13% and 44% for predicting no change", "least_change_taken_as_resolved": "22%"}, "refractive index": {"bar": "missed, with an error in a change of 11%, against a bar of 3.5% and 22% for predicting no change", "least_change_taken_as_resolved": "13%"}, "mean bond length": {"bar": "missed, with an error in a change of 2.7% among films, against a bar of 2% and 22% for predicting no change", "least_change_taken_as_resolved": "4%"}, "mean coordination number": {"bar": "missed, with an error in a change of 13% (15% among films), against a bar of 10% and 69% for predicting no change", "least_change_taken_as_resolved": "17%"}}, "failed": {"Tauc gap, between like materials": "an error in a change of 29%, against a bar of 9% and 24% for predicting no change"}}, "atoms_in_the_cell": {"As": 28, "Ge": 20, "Se": 28, "Te": 24}, "density_g_per_cm3": 4.919, "youngs_modulus_gpa": null, "mean_coordination": 2.66, "mean_bond_length_angstrom": 2.52, "formation_energy_ev_per_atom": -0.006, "static_dielectric_constant": null, "refractive_index": 3.402, "tauc_gap_ev": 1.077, "bulk_modulus_gpa": null, "shear_modulus_gpa": null, "electronic_dielectric_constant": null, "hse06_gap_between_levels_at_gamma_ev": 1.178, "failures": [], "structure_from_the_learned_potential": {"cubic_cell_side_angstrom": 14.386, "positions_angstrom": {"As": [[2.024, 4.169, 7.637], [0.764, 11.493, 3.493], [3.505, 6.744, 10.513], [10.167, 14.238, 4.458], [5.483, 6.409, 13.304], [8.627, 5.578, 12.976], [5.675, 3.952, 7.907], [1.208, 10.006, 14.079], [5.231, 3.78, 1.372], [0.501, 13.964, 0.567], [8.181, 9.11, 4.296], [0.834, 8.017, 2.557], [3.239, 7.673, 7.653], [2.291, 0.564, 1.969], [7.344, 13.152, 0.041], [5.986, 6.635, 10.889], [0.206, 6.981, 8.537], [2.159, 10.065, 2.005], [2.159, 8.35, 5.523], [5.136, 12.039, 2.539], [8.04, 8.653, 13.399], [9.231, 10.82, 13.441], [8.792, 3.062, 12.862], [11.916, 0.699, 5.98], [3.031, 6.824, 2.506], [7.616, 13.926, 9.016], [7.501, 12.765, 2.5], [2.996, 6.692, 12.975]], "Ge": [[9.233, 3.339, 5.178], [8.156, 10.414, 2.178], [14.299, 1.892, 12.323], [12.364, 4.598, 13.135], [2.372, 9.644, 8.908], [9.168, 0.178, 11.79], [11.081, 10.336, 5.904], [3.121, 2.253, 6.368], [2.255, 13.468, 3.92], [8.709, 5.192, 1.063], [3.921, 12.405, 8.725], [1.715, 2.834, 3.213], [8.897, 4.83, 8.531], [10.724, 12.9, 10.618], [13.646, 10.974, 7.964], [10.651, 7.367, 7.664], [2.355, 13.832, 12.028], [10.595, 6.508, 5.122], [12.533, 4.228, 7.304], [4.239, 13.777, 0.95]], "Se": [[10.295, 10.236, 1.153], [0.17, 4.416, 12.368], [6.009, 0.811, 0.346], [9.789, 12.999, 8.387], [9.552, 14.041, 14.164], [3.893, 3.024, 4.288], [3.635, 12.394, 13.477], [14.321, 8.324, 6.517], [3.758, 10.766, 10.454], [6.52, 9.459, 0.712], [5.558, 4.009, 13.37], [2.039, 11.509, 7.402], [4.496, 13.157, 4.56], [11.223, 9.672, 8.207], [12.696, 12.027, 5.874], [12.804, 5.237, 5.231], [2.304, 1.589, 13.022], [7.357, 12.956, 11.213], [3.339, 9.029, 13.351], [12.326, 6.026, 9.016], [13.372, 1.371, 0.267], [5.204, 1.642, 7.358], [2.705, 6.114, 4.805], [8.775, 7.223, 9.118], [13.564, 12.712, 2.195], [7.518, 4.782, 6.401], [11.576, 8.705, 4.287], [8.825, 11.046, 5.581]], "Te": [[6.245, 12.17, 7.595], [1.276, 0.405, 5.943], [6.566, 5.845, 2.389], [7.132, 3.406, 10.011], [14.356, 2.746, 8.38], [10.534, 2.516, 7.486], [9.049, 2.622, 1.091], [10.949, 6.677, 12.509], [14.143, 7.872, 0.169], [5.725, 8.277, 7.26], [11.764, 1.75, 3.61], [3.461, 0.301, 9.849], [0.27, 8.917, 10.345], [3.14, 4.158, 10.053], [13.187, 13.393, 9.613], [12.615, 4.46, 1.381], [2.567, 4.527, 1.214], [11.132, 2.716, 11.803], [6.514, 9.203, 11.344], [5.568, 9.306, 4.638], [0.083, 12.432, 11.874], [10.84, 6.468, 1.946], [7.934, 1.011, 5.181], [11.08, 10.452, 11.651]]}}, "structure_relaxed_by_dft": {"cubic_cell_side_angstrom": 14.388, "positions_angstrom": {"As": [[2.004, 4.154, 7.709], [0.826, 11.52, 3.554], [3.493, 6.742, 10.505], [10.171, 14.215, 4.481], [5.422, 6.427, 13.343], [8.671, 5.705, 13.007], [5.725, 3.962, 8.003], [1.313, 10.081, 14.13], [5.857, 3.732, 1.429], [0.485, 13.89, 0.582], [8.142, 9.11, 4.246], [0.797, 8.001, 2.554], [3.26, 7.692, 7.607], [2.221, 0.636, 1.953], [7.362, 13.191, 0.027], [5.972, 6.586, 10.926], [0.233, 6.856, 8.543], [2.216, 10.032, 2.079], [2.107, 8.296, 5.504], [5.108, 12.113, 2.55], [7.898, 8.675, 13.459], [9.145, 10.805, 13.426], [8.731, 3.198, 12.936], [11.795, 0.512, 6.236], [3.002, 6.767, 2.472], [7.57, 13.939, 9.043], [7.479, 12.825, 2.493], [2.918, 6.7, 12.953]], "Ge": [[9.302, 3.356, 5.183], [8.069, 10.449, 2.16], [14.282, 1.817, 12.225], [12.375, 4.541, 13.126], [2.348, 9.646, 8.866], [9.082, 0.227, 11.773], [11.059, 10.339, 5.891], [3.127, 2.277, 6.383], [2.228, 13.561, 3.927], [8.795, 5.537, 1.112], [3.906, 12.429, 8.706], [1.704, 2.924, 3.204], [9.001, 4.958, 8.408], [10.704, 12.933, 10.636], [13.646, 10.937, 7.893], [10.74, 7.361, 7.672], [2.323, 13.755, 12.032], [10.65, 6.438, 5.14], [12.581, 4.102, 7.335], [4.183, 13.843, 0.963]], "Se": [[10.201, 10.188, 1.133], [0.154, 4.347, 12.316], [5.935, 0.825, 0.164], [9.763, 13.018, 8.389], [9.51, 14.172, 14.179], [3.892, 3.025, 4.284], [3.623, 12.373, 13.532], [14.292, 8.188, 6.511], [3.723, 10.773, 10.411], [6.353, 9.611, 0.711], [5.656, 4.039, 13.395], [2.094, 11.504, 7.322], [4.486, 13.28, 4.548], [11.265, 9.72, 8.21], [12.715, 11.986, 5.769], [12.844, 5.131, 5.266], [2.253, 1.529, 13.005], [7.322, 12.924, 11.214], [3.356, 9.04, 13.253], [12.376, 5.919, 9.033], [13.247, 1.179, 0.139], [5.224, 1.668, 7.396], [2.726, 6.074, 4.785], [8.793, 7.314, 9.049], [13.592, 12.671, 2.25], [7.506, 4.753, 6.359], [11.529, 8.669, 4.315], [8.809, 11.03, 5.563]], "Te": [[6.212, 12.246, 7.554], [1.244, 0.467, 5.992], [6.576, 6.111, 2.331], [7.409, 3.32, 9.889], [0.019, 2.637, 8.445], [10.511, 2.491, 7.56], [8.756, 2.933, 1.274], [11.041, 6.693, 12.527], [14.162, 7.998, 0.148], [5.702, 8.46, 7.229], [11.975, 1.622, 3.883], [3.49, 0.29, 9.918], [0.206, 8.859, 10.27], [3.191, 4.129, 10.078], [13.165, 13.316, 9.565], [12.393, 4.043, 1.334], [2.728, 4.464, 1.218], [11.049, 2.686, 11.854], [6.573, 9.146, 11.283], [5.536, 9.412, 4.602], [0.059, 12.355, 11.863], [11.105, 6.396, 2.002], [7.951, 1.078, 5.073], [11.027, 10.461, 11.666]]}}, "structure_as_vasp_had_left_it": {"cubic_cell_side_angstrom": 14.407, "positions_angstrom": {"As": [[1.991, 4.179, 7.702], [0.799, 11.551, 3.549], [3.518, 6.788, 10.488], [10.183, 14.244, 4.479], [5.445, 6.45, 13.304], [8.626, 5.596, 13.061], [5.711, 3.973, 7.997], [1.286, 10.091, 14.127], [5.454, 3.777, 1.346], [0.505, 13.95, 0.587], [8.211, 9.087, 4.244], [0.798, 8.022, 2.552], [3.252, 7.71, 7.609], [2.277, 0.614, 1.959], [7.375, 13.178, 0.03], [6.007, 6.639, 10.894], [0.233, 6.857, 8.563], [2.195, 10.072, 2.058], [2.077, 8.32, 5.513], [5.127, 12.056, 2.544], [7.968, 8.657, 13.439], [9.19, 10.803, 13.42], [8.804, 3.091, 12.989], [11.846, 0.578, 6.174], [3.019, 6.816, 2.509], [7.59, 13.983, 9.047], [7.495, 12.8, 2.499], [2.936, 6.733, 12.936]], "Ge": [[9.288, 3.362, 5.16], [8.123, 10.433, 2.157], [14.326, 1.854, 12.275], [12.397, 4.588, 13.159], [2.348, 9.659, 8.885], [9.121, 0.235, 11.79], [11.093, 10.344, 5.922], [3.127, 2.289, 6.392], [2.254, 13.555, 3.93], [8.726, 5.331, 1.136], [3.917, 12.446, 8.73], [1.711, 2.887, 3.229], [8.993, 4.942, 8.457], [10.729, 12.942, 10.646], [13.665, 10.979, 7.947], [10.745, 7.371, 7.688], [2.337, 13.806, 12.052], [10.659, 6.452, 5.122], [12.584, 4.123, 7.356], [4.219, 13.816, 0.966]], "Se": [[10.256, 10.226, 1.116], [0.162, 4.399, 12.332], [5.977, 0.802, 0.257], [9.783, 13.054, 8.395], [9.53, 14.154, 14.209], [3.907, 3.035, 4.286], [3.601, 12.379, 13.546], [14.296, 8.209, 6.544], [3.729, 10.782, 10.435], [6.426, 9.559, 0.702], [5.587, 4.045, 13.345], [2.082, 11.531, 7.354], [4.503, 13.211, 4.558], [11.283, 9.727, 8.243], [12.734, 12.013, 5.82], [12.859, 5.144, 5.279], [2.307, 1.563, 13.024], [7.336, 12.977, 11.224], [3.364, 9.061, 13.305], [12.392, 5.93, 9.064], [13.357, 1.3, 0.216], [5.226, 1.669, 7.389], [2.707, 6.091, 4.804], [8.796, 7.311, 9.072], [13.609, 12.754, 2.263], [7.518, 4.76, 6.382], [11.574, 8.686, 4.328], [8.832, 11.014, 5.578]], "Te": [[6.23, 12.251, 7.586], [1.244, 0.485, 5.967], [6.501, 6.002, 2.34], [7.327, 3.382, 9.95], [0.015, 2.644, 8.439], [10.513, 2.503, 7.539], [8.93, 2.758, 1.23], [10.961, 6.677, 12.553], [14.203, 7.964, 0.135], [5.707, 8.458, 7.231], [11.906, 1.692, 3.814], [3.512, 0.302, 9.93], [0.217, 8.854, 10.301], [3.183, 4.17, 10.078], [13.185, 13.377, 9.571], [12.531, 4.261, 1.375], [2.697, 4.506, 1.215], [11.132, 2.684, 11.88], [6.588, 9.205, 11.306], [5.583, 9.337, 4.567], [0.051, 12.434, 11.888], [10.969, 6.451, 2.003], [7.955, 1.061, 5.118], [11.096, 10.469, 11.68]]}}, "notes_on_the_results": {"why_null": "Values of youngs_modulus_gpa, bulk_modulus_gpa, shear_modulus_gpa, electronic_dielectric_constant and static_dielectric_constant that aren't known to be sound are left out."}, "run_times": ["melt and quench on a learned NEP in LAMMPS, and an anneal on PET-MAD-S 1.6, 6 runs (100 atoms): 939 to 1,205 s each on 4 vCPUs (AMD EPYC).", "r²SCAN+rVV10 relaxation in our DFT code, 6 runs (100 atoms): 89 to 374 s each on 8 vCPUs (AMD EPYC, Intel Xeon).", "r²SCAN optical spectrum and HSE06 levels in our DFT code, 6 runs (100 atoms): 111 to 282 s each on 16 vCPUs (AMD EPYC, Intel Xeon)."]}